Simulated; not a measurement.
{"formula": "BaSr2Ca6", "space_group": "P-6m2", "property": "relaxed structure and formation energy", "method": {"name": "r²SCAN", "program": "dft", "known_error": "On alloys and other crystals with few anions or none in our tests, it missed measured formation enthalpies by 0.05 eV per atom and volumes by 1.5% on average. Its competing phases and elements may have used any of our builds. Put on one zero, their energies agreed within 0.13 meV per atom in nine of ten, but about one magnetic run in fifty ended in another state."}, "notes": ["A learned potential took the relaxation's first steps, and DFT finished it. No distortion of lower symmetry was looked for, except any that an order of spins or orbitals brings, so the crystal may be unstable against one.", "The hull is built from a list of measured and predicted phases of these elements, in the same method. Most of those were relaxed by a learned potential and then loosely by DFT, which in a few left the potential's cell as it was.", "The states at the Fermi level are averaged over about 0.1 eV.", "A label such as Ca1 counts that element's sites, in the structure's order.", "The formation energy is relative to bcc Ba, fcc Sr (ferromagnetic in r²SCAN, unlike the real metal; the moments lower that metal by about 8 meV per Sr atom) and fcc Ca."], "caution": "Some of these results are doubtful; see the notes after them.", "values": {"formation_energy_eV_per_atom": 0.05, "energy_above_hull_meV_per_atom": 56, "cohesive_energy_eV_per_atom": 1.96, "band_gap_eV": 0.0, "states_at_fermi_level_per_eV_per_atom": 0.73, "unenhanced_sommerfeld_coefficient_mJ_per_K2_per_mol_of_atoms": 1.73, "density_g_per_cm3": 2.09, "volume_Å3_per_atom": 48.78, "magnetic_order": "antiferromagnetic", "kind_of_order_is_decided_in_this_method": true, "net_moment_μB_per_formula_unit": 0.0, "dimensions_of_bonding": 3, "is_polar": false, "nearest_neighbours_Å": {"Ca–Ca": 3.72, "Ba–Ba": 4.07, "Sr–Sr": 4.07}, "neighbours": {"Ba": "6 Ba at 4.07 Å and 6 Ca at 4.22 Å [anticuboctahedron]", "Sr": "6 Sr at 4.07 Å and 6 Ca (3 at 4.10 and 3 at 4.15 Å) [anticuboctahedron]", "Ca1": "9 Ca (3 at 3.95 and 6 at 4.07 Å) and 3 Sr at 4.10 Å [anticuboctahedron]", "Ca2": "7 Ca (1 at 3.72 and 6 at 4.07 Å) and 3 Sr at 4.15 Å", "Ca3": "9 Ca (3 at 3.95 and 6 at 4.07 Å) and 3 Ba at 4.22 Å [anticuboctahedron]"}, "lowest_mixture_of_other_formulas": [{"formula": "Ca", "share_of_atoms": 0.564}, {"formula": "Sr2Ca", "space_group": "P-3m1", "share_of_atoms": 0.308, "formation_energy_eV_per_atom": -0.01, "structure_is_from": "our own calculations"}, {"formula": "Ba13Sr2", "space_group": "P-1", "share_of_atoms": 0.128, "formation_energy_eV_per_atom": -0.022, "structure_is_from": "Alexandria"}], "energy_above_that_mixture_meV_per_atom": 56}, "structure": {"cell": {"a": 4.066, "c": 30.654}, "sites": [["Ba", "1a", 0, 0, 0], ["Sr", "2h", "1/3", "2/3", 0.3278], ["Ca", "2g", 0, 0, 0.2183], ["Ca", "2g", 0, 0, 0.4394], ["Ca", "2h", "1/3", "2/3", 0.1145]], "relaxed_in": "r²SCAN", "before_relaxation": {"source": "a calculated one from the Alexandria database", "space_group": "P-6m2", "cell": {"a": 4.017, "c": 30.331}, "sites": [["Ba", "1a", 0, 0, 0], ["Sr", "2h", "1/3", "2/3", 0.3296], ["Ca", "2g", 0, 0, 0.2183], ["Ca", "2g", 0, 0, 0.4396], ["Ca", "2h", "1/3", "2/3", 0.1138]]}}, "notes_on_the_results": {"notes": ["Another structure of this formula, one from Alexandria in space group P4_2/mnm, lies 24 meV per atom below the crystal. That structure has a formation energy of 0.026 eV per atom and 48.1 Å³ per atom, and is listed with 18 atoms in its primitive cell. On its own mesh of k-points, that structure's gap is zero in r²SCAN.", "DFT often gives a metal weak moments that the real one lacks, so this one's may not be real."]}, "run_times": {"relaxation_and_ground_state": ["The learned potential PET-MAD, first guess at the structure, which DFT may not use (9 atoms): 20 s on 4 vCPUs (AMD EPYC).", "r²SCAN single point, 4 runs (9 atoms): from 34 s (162 k-points, light settings) to 5.4 min (200 k-points, spin-polarised, light settings) on 4 vCPUs (Intel Xeon), summing to 11 min.", "r²SCAN single point, 3 runs (18 atoms, spin-polarised, light settings): from 80 s (100 k-points) to 1.9 min (81 k-points) on 16 vCPUs (Intel Xeon), summing to 5.0 min.", "r²SCAN relaxation, 4 runs (spin-polarised): from 2.1 min (18 atoms, 144 k-points, 2 steps) to 3.0 min (18 atoms, 81 k-points, 7 steps) on 16 vCPUs (Intel Xeon), summing to 11 min.", "r²SCAN single point with band energies (18 atoms, 144 k-points, bands at 64 k-points, spin-polarised): 6.0 min on 16 vCPUs (Intel Xeon).", "Together these used 6.5 vCPU-hours."]}}